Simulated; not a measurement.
{"formula": "CsGdCu2P2", "space_group": "P-3m1", "property": "band gap", "method": {"name": "HSE06, without phonons or spin–orbit coupling", "program": "dft", "known_error": "In our tests HSE06 closed several narrow gaps, of up to 0.3 eV, and an optical one of 0.75 eV. A zero can also be false where the real crystal has a lower symmetry."}, "notes": ["The run keeps the crystal's symmetry, so it could miss a gap that needs orbitals or charges to order.", "The remaining notes are on the crystal's structure and ground state.", "r²SCAN can choose the wrong magnetic order in a metal."], "caution": "The crystal's structure or ground state is in some doubt; see the notes after the results.", "values": {"band_gap_eV": 0.0}, "structure": {"cell": {"a": 4.029, "c": 9.445}, "sites": [["Cs", "1a", 0, 0, 0], ["Gd", "1b", 0, 0, 0.5], ["Cu", "2d", "1/3", "2/3", 0.2983], ["P", "2d", "1/3", "2/3", 0.6918]], "relaxed_in": "r²SCAN", "starting_structure": "a calculated one from the Alexandria database"}, "ground_state": {"method": "r²SCAN", "program": "dft", "energy_above_hull_meV_per_atom": 0, "band_gap_eV": 0.0, "magnetic_order": "ferromagnetic", "kind_of_order_is_decided_in_this_method": false}, "notes_on_the_results": {"notes": ["Neither spin has a gap at the Fermi level in HSE06.", "The remaining notes are on the crystal's structure and ground state.", "The magnetic order is undecided, since the lowest states are too close to rank with confidence."]}, "run_times": {"this_property": ["HSE06 single point with band energies, 2 runs (6 atoms, 144 k-points, bands at 1 k-point, spin-polarised): 35 to 46 s each on 16 vCPUs (Intel Xeon).", "PBEsol+U single point, 2 runs (6 atoms, 36 k-points, spin-polarised): 5 to 10 s each on 4 vCPUs (Intel Xeon).", "PBEsol+U search for the lowest filling of the orbitals (6 atoms, 36 k-points, spin-polarised, light settings): 5 s on 4 vCPUs (Intel Xeon).", "Together these used 23 vCPU-minutes."]}}